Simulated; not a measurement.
{"material": "amorphous Pr₀.₉Sc₀.₁O₁.₅ on monolayer MoS₂", "family": "amorphous insulators on monolayer channels", "design": {"channel": "MoS2", "host": "Pr", "guest": "Sc", "share": 0.1, "nitrogen": 0}, "what": "one periodic stack of amorphous Pr₀.₉Sc₀.₁O₁.₅ and monolayer MoS₂, with two interfaces", "formula": "Mo12Pr36Sc4H8O64S24", "method": "A stack is periodic, with one perfect trigonal prismatic sheet of 12 formula units between the two faces of a film of the insulator. The film was melted and quenched alone by the learned potential PET-MAD, with every mass set to 25 u, and four hydrogens on each face, which extra anions balance (two H₂O in an oxide). Restraints kept it within 21 Å, the anions apart, and each hydrogen on an anion near its face. That potential, with D3's dispersion, laid the sheet on the film and set the stack's height. Then r²SCAN+rVV10 relaxed its atoms for up to about eight steps at Γ, and r²SCAN at one other k-point lined up the sheet and the film's middle by the potentials at their atoms. The insulator's edges are medians over 6 cells of the glass alone, which PET-MAD quenched and r²SCAN relaxed. They are from PBE0 with 1/ε∞ of exact exchange, in one snapshot of PET-MAD's zero-point and 300 K vibrations. The sheet is cut from the 2H crystal, as r²SCAN+rVV10 relaxes that. Its edges are the free sheet's in HSE06, each moved as spin–orbit coupling moves r²SCAN's. The code is our DFT code, but for the crystal, the spin–orbit shifts and the glass's ε∞, which are VASP's.", "check_against_measurements": {"summary": "This method failed its check, against 20 barriers for holes by photoemission on MoS₂ and WS₂ of one or more layers. A change of insulator was 1.31 eV off (root mean square), where 0.5 was allowed and predicting no change gives 1.28. The values were 1.0 eV off, and the worst, one each of TiO₂ and ZnO, 2.5 eV. Three changes of channel on silica were 0.95 eV off, against 0.57. Six conduction edges by internal photoemission were from 0.4 eV too low to 1.4 eV too high. These figures are from before hydrogen was tethered to the anions in the melt. The channel's gap, which the barrier for electrons subtracts, is unchecked, as are the density, the permittivity and the bonds.", "properties": {}}, "known_limit": "Where our DFT code holds a lanthanide's 4f shell in the core, it uses pslibrary's PAW files with an added f projector. That projector was set by agreement with VASP, so a repeat in VASP isn't wholly independent.", "caveats": ["The barriers rest on the dipoles of the film's faces, which the potential and the assumed amount of hydrogen set, and the standard errors leave that out. The potential feels no long-range field, and nothing keeps a film unpolarised. So a stack's barriers are for the film's middle, between faces whose own can differ by 2 eV. An insulator that is grown on a sheet may meet it quite differently, and its screening of the sheet's gap isn't included.", "A stack has a gap if r²SCAN gives it over 0.3 eV at its one k-point. The others are averaged in, and the mean is unsound if they are the majority.", "The learned potential treated Pr as La. DFT has Pr with its 4f shell in the core, so the edges leave out any 4f levels.", "By our own rule, a cell is partly crystallised if its cations' strongest Bragg peak is over half a perfect crystal's. Glassy ones have 0.15 to 0.4 of it, and some lie between.", "The hybrid's gaps of these glasses can miss those of real films by about 2 eV either way. Silica's is 9.9 eV against a measured 8.9 (Afanas'ev and Stesmans, 2000).", "The quick quench leaves defects in some films, such as molecules of water, or silicon with under four anions."], "this_stack": {"electron_barrier_ev": 3.374, "hole_barrier_ev": -0.504, "r2scan_gap_at_one_k_point_ev": 0.701}, "mean_of_all_stacks": {"electron_barrier_ev": 3.476, "hole_barrier_ev": -0.607, "percent_with_a_gap": 75.0}, "partly_crystallised": false, "strongest_bragg_peak_of_the_cations": 0.293, "closest_pair_across_without_hydrogen": {"atoms": "S–O", "angstrom": 2.71}, "hydrogens_on_no_anion": 0, "oxygens_with_two_or_more_hydrogens": 0, "quench_ps": 15.0, "structure_from_learned_potential": {"lattice_angstrom": [[11.0, 0.0, 0.0], [-5.5, 9.526, 0.0], [0.0, 0.0, 25.329]], "sites_fractional": [["Mo", 0.1113, 0.6564, 0.0603], ["S", 0.7777, 0.3233, 0.0001], ["S", 0.7797, 0.3261, 0.1235], ["Mo", 0.2797, 0.9927, 0.0619], ["S", 0.9415, 0.6555, 0.0004], ["S", 0.9432, 0.6567, 0.1201], ["Mo", 0.112, 0.1581, 0.0628], ["S", 0.7769, 0.8254, 0.001], ["S", 0.7785, 0.8246, 0.1237], ["Mo", 0.2776, 0.4894, 0.0618], ["S", 0.9449, 0.1562, 0.0011], ["S", 0.9455, 0.1594, 0.124], ["Mo", 0.4471, 0.8258, 0.0628], ["S", 0.1113, 0.4893, 0.9993], ["S", 0.109, 0.4896, 0.1219], ["Mo", 0.4455, 0.3247, 0.0621], ["S", 0.1118, 0.9918, 0.0018], ["S", 0.1125, 0.9908, 0.1236], ["Mo", 0.6118, 0.6564, 0.0621], ["S", 0.2778, 0.3227, 0.0007], ["S", 0.2792, 0.3247, 0.1238], ["Mo", 0.7784, 0.9922, 0.063], ["S", 0.4454, 0.6587, 0.0014], ["S", 0.4457, 0.6566, 0.1233], ["Mo", 0.6129, 0.1584, 0.0625], ["S", 0.2818, 0.8256, 0.0012], ["S", 0.2764, 0.8251, 0.1224], ["Mo", 0.775, 0.4882, 0.0613], ["S", 0.4472, 0.1585, 0.0007], ["S", 0.4456, 0.1581, 0.1236], ["Mo", 0.9445, 0.8252, 0.0619], ["S", 0.6108, 0.4908, 0.0001], ["S", 0.6124, 0.4909, 0.1235], ["Mo", 0.944, 0.3233, 0.0613], ["S", 0.6132, 0.9921, 0.0016], ["S", 0.6122, 0.9926, 0.1244], ["O", 0.7561, 0.6868, 0.7441], ["O", 0.2629, 0.1545, 0.4338], ["O", 0.0075, 0.9715, 0.5144], ["O", 0.7811, 0.8638, 0.8307], ["O", 0.4739, 0.0829, 0.4672], ["O", 0.1833, 0.5749, 0.592], ["O", 0.0808, 0.1467, 0.7714], ["Pr", 0.4884, 0.2338, 0.626], ["Pr", 0.1769, 0.2382, 0.6889], ["O", 0.7832, 0.162, 0.3386], ["O", 0.2585, 0.664, 0.2204], ["Pr", 0.7362, 0.0566, 0.6514], ["O", 0.2004, 0.7411, 0.6928], ["Pr", 0.6755, 0.9154, 0.3646], ["O", 0.2509, 0.4073, 0.5177], ["Pr", 0.9578, 0.8533, 0.8877], ["Pr", 0.6996, 0.8236, 0.5226], ["Pr", 0.8905, 0.6041, 0.6986], ["Pr", 0.0307, 0.5809, 0.5408], ["O", 0.6584, 0.461, 0.6653], ["O", 0.5751, 0.8305, 0.2666], ["O", 0.9015, 0.9491, 0.3087], ["O", 0.0457, 0.8761, 0.8066], ["Sc", 0.9045, 0.9062, 0.7627], ["Pr", 0.7395, 0.7221, 0.2564], ["Pr", 0.4302, 0.3477, 0.5015], ["O", 0.4408, 0.0297, 0.7954], ["Pr", 0.3528, 0.8142, 0.6191], ["O", 0.6358, 0.6818, 0.3362], ["O", 0.1773, 0.1419, 0.2585], ["O", 0.1745, 0.841, 0.5781], ["O", 0.0182, 0.1187, 0.6218], ["Pr", 0.911, 0.2469, 0.7724], ["O", 0.9296, 0.3425, 0.5021], ["Pr", 0.5619, 0.2544, 0.7649], ["O", 0.228, 0.7385, 0.8085], ["O", 0.4798, 0.4571, 0.5868], ["O", 0.1775, 0.5343, 0.3899], ["Sc", 0.6973, 0.5446, 0.5812], ["Pr", 0.3552, 0.6432, 0.4541], ["O", 0.1602, 0.9405, 0.3562], ["O", 0.0515, 0.3461, 0.7053], ["O", 0.7397, 0.7501, 0.6074], ["O", 0.7753, 0.5361, 0.2656], ["O", 0.5407, 0.8476, 0.6761], ["Pr", 0.218, 0.5718, 0.7441], ["Sc", 0.0727, 0.9429, 0.287], ["Pr", 0.6828, 0.5925, 0.4107], ["O", 0.3536, 0.1483, 0.7027], ["O", 0.9034, 0.6246, 0.6012], ["O", 0.3088, 0.1617, 0.561], ["Pr", 0.2457, 0.296, 0.8394], ["O", 0.8519, 0.0747, 0.4408], ["O", 0.8171, 0.6211, 0.8665], ["Pr", 0.0141, 0.0059, 0.4149], ["O", 0.1354, 0.6989, 0.3046], ["Pr", 0.3208, 0.9018, 0.8748], ["Pr", 0.994, 0.8861, 0.6082], ["O", 0.454, 0.7128, 0.5487], ["Pr", 0.7255, 0.3397, 0.3095], ["O", 0.6911, 0.1852, 0.7138], ["O", 0.8402, 0.4576, 0.3875], ["O", 0.4365, 0.8506, 0.3719], ["O", 0.9771, 0.801, 0.2349], ["Pr", 0.9808, 0.2068, 0.2795], ["O", 0.931, 0.3764, 0.2623], ["O", 0.184, 0.7369, 0.4702], ["Pr", 0.2413, 0.9748, 0.5057], ["O", 0.4508, 0.3772, 0.7945], ["Pr", 0.0568, 0.6816, 0.3886], ["O", 0.9491, 0.5054, 0.7627], ["Pr", 0.6192, 0.6107, 0.8283], ["Pr", 0.9904, 0.5588, 0.851], ["Pr", 0.326, 0.6678, 0.3073], ["O", 0.5303, 0.8857, 0.8727], ["Pr", 0.6749, 0.1698, 0.5173], ["Pr", 0.9503, 0.3124, 0.4097], ["Pr", 0.0106, 0.6033, 0.2306], ["O", 0.7989, 0.0019, 0.7339], ["O", 0.4915, 0.2553, 0.342], ["Sc", 0.3336, 0.5202, 0.5842], ["O", 0.6789, 0.5963, 0.5043], ["O", 0.1026, 0.76, 0.9029], ["O", 0.0124, 0.8785, 0.6972], ["O", 0.0769, 0.2217, 0.3622], ["O", 0.331, 0.4927, 0.668], ["O", 0.4278, 0.473, 0.4224], ["O", 0.1124, 0.4088, 0.8227], ["O", 0.7816, 0.0555, 0.5577], ["O", 0.2523, 0.4222, 0.282], ["O", 0.4786, 0.6724, 0.7673], ["O", 0.5381, 0.0591, 0.5973], ["O", 0.4164, 0.4993, 0.8867], ["Pr", 0.3953, 0.0428, 0.3827], ["Pr", 0.5794, 0.9051, 0.7782], ["Pr", 0.3174, 0.319, 0.3568], ["O", 0.9073, 0.766, 0.4154], ["O", 0.6451, 0.3463, 0.5507], ["Pr", 0.5718, 0.6382, 0.6839], ["O", 0.7523, 0.2905, 0.834], ["O", 0.6015, 0.7705, 0.4399], ["O", 0.2301, 0.0839, 0.8857], ["Pr", 0.2182, 0.9185, 0.7462], ["Pr", 0.024, 0.1907, 0.5366], ["H", 0.3112, 0.6558, 0.1918], ["H", 0.5639, 0.8804, 0.2375], ["H", 0.2794, 0.4222, 0.2459], ["H", 0.2284, 0.1671, 0.2258], ["H", 0.3945, 0.548, 0.913], ["H", 0.2621, 0.1158, 0.9211], ["H", 0.6004, 0.8904, 0.8964], ["H", 0.7119, 0.2384, 0.8659]]}, "structure_after_r2scan": {"lattice_angstrom": [[11.0, 0.0, 0.0], [-5.5, 9.526, 0.0], [0.0, 0.0, 25.329]], "sites_fractional": [["Mo", 0.0901, 0.6541, 0.0584], ["S", 0.7555, 0.3195, 0.9963], ["S", 0.7572, 0.321, 0.1202], ["Mo", 0.257, 0.9866, 0.059], ["S", 0.9239, 0.6532, 0.9965], ["S", 0.9218, 0.6523, 0.1197], ["Mo", 0.0896, 0.154, 0.0593], ["S", 0.7573, 0.8208, 0.9969], ["S", 0.7563, 0.8188, 0.1206], ["Mo", 0.2563, 0.4868, 0.0582], ["S", 0.923, 0.1526, 0.9969], ["S", 0.9234, 0.1548, 0.1208], ["Mo", 0.4238, 0.8207, 0.0603], ["S", 0.0898, 0.4879, 0.9962], ["S", 0.0882, 0.4856, 0.1195], ["Mo", 0.4232, 0.3208, 0.0583], ["S", 0.0903, 0.9873, 0.9983], ["S", 0.0902, 0.987, 0.121], ["Mo", 0.5902, 0.6523, 0.0579], ["S", 0.2554, 0.3195, 0.9967], ["S", 0.2571, 0.3211, 0.1205], ["Mo", 0.757, 0.9871, 0.0592], ["S", 0.4232, 0.6551, 0.9971], ["S", 0.4246, 0.6518, 0.1198], ["Mo", 0.5903, 0.1536, 0.059], ["S", 0.2582, 0.8203, 0.9977], ["S", 0.2556, 0.8206, 0.1212], ["Mo", 0.7556, 0.4865, 0.0582], ["S", 0.4239, 0.1533, 0.9971], ["S", 0.4235, 0.1545, 0.1204], ["Mo", 0.9235, 0.8196, 0.0591], ["S", 0.5898, 0.4866, 0.9957], ["S", 0.5898, 0.4866, 0.1201], ["Mo", 0.9226, 0.3201, 0.058], ["S", 0.5896, 0.9863, 0.9976], ["S", 0.5911, 0.988, 0.1213], ["O", 0.7459, 0.6835, 0.7472], ["O", 0.2971, 0.1669, 0.439], ["O", 0.0414, 0.9782, 0.5123], ["O", 0.8023, 0.8745, 0.8371], ["O", 0.4944, 0.0641, 0.4686], ["O", 0.195, 0.5824, 0.6164], ["O", 0.0782, 0.1148, 0.7745], ["Pr", 0.4895, 0.2324, 0.63], ["Pr", 0.1605, 0.2019, 0.6892], ["O", 0.8118, 0.1859, 0.3472], ["O", 0.2523, 0.6577, 0.2168], ["Pr", 0.7722, 0.0728, 0.6544], ["O", 0.2852, 0.7897, 0.7024], ["Pr", 0.7022, 0.9362, 0.3762], ["O", 0.2361, 0.4028, 0.5254], ["Pr", 0.9607, 0.8503, 0.8879], ["Pr", 0.6693, 0.8048, 0.5388], ["Pr", 0.8815, 0.6128, 0.6972], ["Pr", 0.0669, 0.5887, 0.5486], ["O", 0.6572, 0.4516, 0.6668], ["O", 0.5602, 0.79, 0.249], ["O", 0.912, 0.9689, 0.31], ["O", 0.0167, 0.8114, 0.8052], ["Sc", 0.8981, 0.8964, 0.7651], ["Pr", 0.7521, 0.7425, 0.2653], ["Pr", 0.431, 0.3609, 0.5078], ["O", 0.4364, 0.0268, 0.803], ["Pr", 0.3805, 0.8338, 0.6203], ["O", 0.6364, 0.7055, 0.3428], ["O", 0.1882, 0.1552, 0.2625], ["O", 0.1891, 0.8399, 0.5796], ["O", 0.0052, 0.0928, 0.6207], ["Pr", 0.9075, 0.2279, 0.7755], ["O", 0.9366, 0.3513, 0.5082], ["Pr", 0.5624, 0.2485, 0.7686], ["O", 0.2276, 0.7278, 0.8091], ["O", 0.4966, 0.4938, 0.5898], ["O", 0.1959, 0.551, 0.3871], ["Sc", 0.7094, 0.5429, 0.581], ["Pr", 0.3709, 0.6614, 0.4524], ["O", 0.1844, 0.9616, 0.3584], ["O", 0.0078, 0.291, 0.6977], ["O", 0.7582, 0.741, 0.6125], ["O", 0.7871, 0.5531, 0.271], ["O", 0.5729, 0.8405, 0.6638], ["Pr", 0.2049, 0.5498, 0.7314], ["Sc", 0.084, 0.9542, 0.2907], ["Pr", 0.6976, 0.6169, 0.4168], ["O", 0.3572, 0.1475, 0.7088], ["O", 0.9138, 0.613, 0.6016], ["O", 0.3126, 0.1691, 0.568], ["Pr", 0.2557, 0.294, 0.8353], ["O", 0.886, 0.0967, 0.4469], ["O", 0.7988, 0.6171, 0.8741], ["Pr", 0.0446, 0.0226, 0.419], ["O", 0.1523, 0.7242, 0.3042], ["Pr", 0.3311, 0.8712, 0.8742], ["Pr", 0.0037, 0.8787, 0.6042], ["O", 0.427, 0.7051, 0.5485], ["Pr", 0.7489, 0.3569, 0.3166], ["O", 0.6736, 0.1529, 0.7202], ["O", 0.864, 0.4745, 0.392], ["O", 0.4613, 0.8653, 0.3691], ["O", 0.9893, 0.8211, 0.2349], ["Pr", 0.0051, 0.2272, 0.2889], ["O", 0.9382, 0.3855, 0.2609], ["O", 0.1936, 0.7414, 0.4717], ["Pr", 0.2703, 0.9872, 0.5096], ["O", 0.4728, 0.3873, 0.8005], ["Pr", 0.072, 0.6963, 0.39], ["O", 0.9674, 0.5114, 0.7499], ["Pr", 0.6063, 0.6291, 0.8307], ["Pr", 0.9817, 0.581, 0.838], ["Pr", 0.3396, 0.6815, 0.306], ["O", 0.5251, 0.8279, 0.8606], ["Pr", 0.6857, 0.18, 0.5222], ["Pr", 0.9754, 0.3329, 0.416], ["Pr", 0.016, 0.6178, 0.2342], ["O", 0.7893, 0.9885, 0.739], ["O", 0.5131, 0.2681, 0.3437], ["Sc", 0.3203, 0.5105, 0.5912], ["O", 0.6935, 0.6075, 0.5078], ["O", 0.1053, 0.7469, 0.9076], ["O", 0.0212, 0.8773, 0.6961], ["O", 0.1032, 0.2369, 0.3697], ["O", 0.3141, 0.4446, 0.672], ["O", 0.4389, 0.4867, 0.429], ["O", 0.1275, 0.3967, 0.8094], ["O", 0.7776, 0.0465, 0.5588], ["O", 0.2736, 0.4362, 0.2877], ["O", 0.4592, 0.6554, 0.7592], ["O", 0.5544, 0.0745, 0.6009], ["O", 0.3966, 0.5019, 0.8892], ["Pr", 0.4158, 0.0546, 0.3843], ["Pr", 0.5419, 0.8922, 0.7588], ["Pr", 0.3425, 0.3347, 0.3618], ["O", 0.9199, 0.786, 0.4033], ["O", 0.6262, 0.3438, 0.5499], ["Pr", 0.5643, 0.6174, 0.6838], ["O", 0.777, 0.3187, 0.8318], ["O", 0.6212, 0.7872, 0.4487], ["O", 0.2163, 0.0683, 0.8796], ["Pr", 0.218, 0.9191, 0.7514], ["Pr", 0.0165, 0.1753, 0.5352], ["H", 0.2956, 0.6161, 0.1962], ["H", 0.5439, 0.8324, 0.2185], ["H", 0.3051, 0.4266, 0.2532], ["H", 0.2441, 0.1802, 0.2309], ["H", 0.3631, 0.5677, 0.892], ["H", 0.2648, 0.0958, 0.9129], ["H", 0.6214, 0.8879, 0.8714], ["H", 0.7412, 0.2923, 0.8671]]}, "definitions": "The barrier for holes is the channel's valence edge less the insulator's, and that for electrons is the insulator's conduction edge less the channel's. By our own rule, the glass's valence edge passes over one filled level for every 20 anions, which in oxides usually puts it 0.2 to 0.7 eV under the highest, and with nitrogen can put it further. Its conduction edge passes over up to as many empty levels that are spread over fewer than ten atoms.", "run_times": ["r²SCAN and HSE06 on the channel in our DFT code, 2 runs (3 to 12 atoms): 8 to 30 s each on 16 vCPUs (AMD EPYC, Intel Xeon).", "melt, quench and vibrations of the glass with PET-MAD, 6 runs (95 atoms): 1,530 to 3,794 s each on 4 vCPUs (AMD EPYC).", "r²SCAN relaxation of the glass in our DFT code, 6 runs (95 atoms): 206 to 412 s each on 16 vCPUs (AMD EPYC).", "levels of the glass in our DFT code, once with HSE06 and twice with dielectric-dependent PBE0, 6 runs (95 atoms): 290 to 715 s each on 16 vCPUs (AMD EPYC, Intel Xeon).", "melt and quench of the film with PET-MAD, 16 runs (112 atoms): 1,298 to 3,862 s each on 4 vCPUs (AMD EPYC, Intel Xeon).", "relaxation of the sheet on the film with PET-MAD and D3, 16 runs (148 atoms): 189 to 588 s each on 4 vCPUs (AMD EPYC, Intel Xeon).", "r²SCAN+rVV10 relaxation of the stack in our DFT code, 16 runs (148 atoms): 79 to 340 s each on 16 vCPUs (AMD EPYC, Intel Xeon)."]}